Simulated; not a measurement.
{"formula": "RbKCa2As2", "space_group": "P4mm", "property": "refractive index and optical absorption", "method": {"name": "r²SCAN+rVV10 by independent particles, moved to HSE06's gap, without excitons, local fields, phonons or spin–orbit coupling", "program": "dft", "known_error": "In our tests on 54 crystals with direct gaps over 1.2 eV, it missed the refractive index measured below the gap by 3% on average, while Abbe numbers were about a quarter too high, and absorption near the edge was often only half the measured."}, "notes": ["The onsets share the error of HSE06's gap. In our tests on 150 semiconductors to which it gave 1 to 4 eV, HSE06 missed the measured gap by 0.3 eV on average, and was up to about 1 eV too narrow in ionic ones.", "The remaining notes are on the crystal's structure and ground state.", "The gap in r²SCAN+rVV10 is typically 20 to 30% too narrow, by our tests."], "values": {"refractive_index_at_long_wavelengths": 2.36, "electronic_permittivity": 5.58, "refractive_index_at_589_nm": 2.69, "refractive_index_at_589_nm_by_polarisation": {"across c": 2.7, "along c": 2.67}, "birefringence_at_long_wavelengths": 0.034, "birefringence_at_589_nm": 0.037, "abbe_number": null, "onset_of_direct_absorption_at_1_per_μm_eV": 2.4, "onset_above_band_gap_eV": 0.34, "onset_of_direct_absorption_at_10_per_μm_eV": 2.78, "direct_absorption_at_589_nm_per_μm": 0, "efficiency_of_an_ideal_solar_cell_0.5_μm_thick_by_direct_absorption_percent": 12.2}, "structure": {"cell": {"a": 5.097, "c": 7.761}, "sites": [["Rb", "1a", 0, 0, 0], ["K", "1b", 0.5, 0.5, 0.2517], ["Ca", "2c", 0.5, 0, 0.6266], ["As", "1a", 0, 0, 0.4381], ["As", "1b", 0.5, 0.5, 0.818]], "relaxed_in": "r²SCAN+rVV10", "starting_structure": "a calculated one from the Open Quantum Materials Database"}, "ground_state": {"method": "r²SCAN+rVV10", "program": "dft", "energy_above_hull_meV_per_atom": 2, "magnetic_order": "none"}, "notes_on_the_results": {"notes": ["Every transition is moved up by 0.26 eV, which makes the least direct gap 2.29 eV, as in HSE06. The band gap in HSE06 is 2.07 eV, and without phonons nothing is absorbed between the two.", "The transition across r²SCAN+rVV10's least direct gap, at Γ, is weak: its Kane energy 2|p|²/m is 0.52 eV, as a mean over polarisations (0.78 across c and 0.00 along c). That is summed over the 2 transitions within about 0.03 eV of the lowest. The first transition at that point whose mean Kane energy is 1 eV or more lies 0.09 eV higher.", "Some polarisation reaches 1 per μm at 2.39 eV, and at 2.57 eV all of them do, a spread of 0.18 eV. By axis, it is first reached at 2.39 eV across c and 2.57 eV along c.", "Up to 9 eV, the mean ε₂, smoothed by 0.1 eV, has peaks of 11 at 3.7 eV, 9.4 at 4.7 eV and 2.5 at 7.4 eV.", "The mean index rises by 0.4265 from 656 to 486 nm, for an Abbe number of 4.0, which doesn't count, since the crystal absorbs at or near those wavelengths.", "Sunlight (AM1.5G) offers 13.2 mA/cm² above the band gap of 2.07 eV, of which a film 500 nm thick on a mirror, with no reflection at its front, absorbs 7.6 by direct transitions. With only the radiative loss of a perfect absorber with that gap, a film's efficiency would be 12.2%."]}, "run_times": {"this_property": ["HSE06 single point with band energies (6 atoms, 75 k-points, bands at 6 k-points): 26 s on 16 vCPUs (Intel Xeon).", "r²SCAN+rVV10 single point with independent-particle optics (6 atoms, 96 k-points, 48-point k-mesh for the optics, 80 bands, k·p interpolation between the k-points): 38 s on 4 vCPUs (Intel Xeon).", "r²SCAN+rVV10 single point with independent-particle optics (6 atoms, 96 k-points, 1 k-point for the optics, 23 empty bands): 23 s on 4 vCPUs (Intel Xeon).", "Together these used 11 vCPU-minutes."]}}